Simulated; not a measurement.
{"formula": "Sr2Ca3Zn4", "space_group": "P2_1/c", "property": "Bader charges", "method": {"name": "r²SCAN, with Bader's analysis of the density", "program": "our DFT code", "known_error": "In our tests on over 100 crystals, our DFT code's and VASP's mean charges of an element differed by 0.01 e in the median, and by about 0.3 e at most, in perchlorates, where our DFT code's match a calculation with all the electrons."}, "notes": ["Sites are numbered by element in the order of the structure's list, and are given only where an element's atoms differ by 0.05 e or more.", "A Bader charge is not an oxidation state: in a salt it's usually smaller, and in an alloy it also counts how the atoms share the space.", "Our own script averages the atoms' charges, and gives any maximum of the density on a bond between two like atoms of a non-metal or metalloid to those atoms.", "Electrons between the atoms, as in an electride, count as an atom's unless the density has a maximum there."], "structure": {"cell": {"a": 8.428, "b": 8.246, "c": 8.138, "beta": 105.96}, "sites": [["Sr", "4e", 0.3061, 0.173, 0.418], ["Ca", "2a", 0, 0, 0], ["Ca", "4e", 0.2586, 0.6793, 0.2493], ["Zn", "4e", -0.0007, 0.1106, 0.6105], ["Zn", "4e", 0.4191, 0.5308, 0.6077]], "relaxed_in": "r²SCAN", "starting_structure": "a calculated one from the Alexandria database"}, "values": {"mean_charges_e": {"Sr": 1.27, "Ca": 1.26, "Zn": -1.58}, "charges_of_unlike_sites_e": {"Ca1": 1.22, "Ca2": 1.29, "Zn1": -1.53, "Zn2": -1.63}, "mean_basin_volumes_Å3": {"Sr": 24.3, "Ca": 17.7, "Zn": 42.6}}, "ground_state": {"method": "r²SCAN", "program": "our DFT code", "energy_above_hull_meV_per_atom": 26, "magnetic_order": "none"}, "run_times": {"this_property": ["Our DFT code, r²SCAN single point with Bader charges (18 atoms, 168 k-points): 33 s on 16 vCPUs (AMD EPYC)."]}}